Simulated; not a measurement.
{"formula": "Sn3GeO8", "space_group": "Immm", "property": "band gap's change with temperature", "method": {"name": "the non-adiabatic theory of Allen, Heine and Cardona, with r²SCAN's electrons and harmonic phonons from displaced atoms in a supercell, and a learned potential's thermal expansion", "program": "VASP 6.6.1, with our DFT code for the Born charges, the electronic permittivity and the expansion's effect on the gap; UPET 0.3.1 for the learned potentials; phonopy 4.13.0 to test the phonons; and our own scripts for the force constants, the longest polar waves, Fröhlich's estimate and the expansion", "known_error": "In our tests on tetrahedral group IV, III–V and II–VI semiconductors, 12 slopes near 300 K were typically 12% off measurement, mostly too gentle, and 15 zero-point shifts 40% off (most against the values in Miglio et al., arXiv:2011.12765), mostly too large in size, but other crystals may err far more: in LiH the method missed nearly all of the gap's measured fall from 0 to 300 K."}, "notes": ["Each shift, and each change of the cell, is from the static crystal, whose atoms are at rest. A band edge's shift is positive upward in energy. The edges' wave vectors are the ground state's, and a real or warm crystal may order its valleys otherwise. Excitons, spin–orbit coupling and the phonons' anharmonicity are left out.", "The thermal expansion is by the quasi-harmonic approximation to first order, in the learned potential PET-OMAD, on a structure that the potential relaxed and DFT didn't. Its strains are put on the cell that is given, and DFT gives their effect on the gap.", "Such potentials' expansions are typically 10 to 20% off measurement, and sometimes far more, and they often err on which axis expands more.", "The phonons were calculated in one supercell, of 96 atoms and with one wave vector for its electrons, and interpolated to a mesh of 14×14×14, with a correction for longer polar waves.", "A broadening of the levels by 20 meV leaves the polar phonons' part of the slope unsure by about 20%, and usually too steep.", "The real gap of some compounds of divalent Sn widens with warming. If this is such a crystal, even the slope's sign may be wrong. After our tests, and with our DFT code, this method gave PbTe +0.03 meV/K in all and −0.08 at a fixed lattice, against a measured +0.3 to +0.5 (quoted in arXiv:1809.02643).", "Fröhlich's binding, αħω, is what the field of the polar phonons alone would give a carrier at its band edge, and is only for comparison. Its mass is the square of the mean of √m over directions and over the edge's bands, a polar phonon's energy from the edge.", "The gap at 300 K is the ground state's gap without spin–orbit coupling plus the shift, so it has that gap's error.", "The remaining notes are on the crystal's structure and ground state.", "The gap of an oxide of Zn, Cd, In or tetravalent Sn in r²SCAN is often half the real one."], "values": {"slope_at_300_K_meV_per_K": -0.51, "zero_point_shift_meV": -395, "shift_at_300_K_meV": -467, "change_from_0_to_300_K_meV": -72, "band_gap_at_300_K_in_r²SCAN_eV": 1.31, "by_vibrations_at_a_fixed_lattice": {"slope_at_300_K_meV_per_K": -0.36, "zero_point_shift_meV": -317, "shift_at_300_K_meV": -368}, "by_thermal_expansion": {"slope_at_300_K_meV_per_K": -0.15, "zero_point_shift_meV": -79, "shift_at_300_K_meV": -99}, "valence_edge_at_a_fixed_lattice": {"at": "Γ", "slope_at_300_K_meV_per_K": 0.23, "zero_point_shift_meV": 207, "shift_at_300_K_meV": 240}, "conduction_edge_at_a_fixed_lattice": {"at": "Γ", "slope_at_300_K_meV_per_K": -0.13, "zero_point_shift_meV": -109, "shift_at_300_K_meV": -128}, "frohlich_coupling": {"hole": 2.6, "electron": 1.0}, "frohlich_binding_meV": {"hole": 193, "electron": 76}, "frohlich_mass_m_e": {"hole": 1.5, "electron": 0.23}, "mean_electronic_permittivity": 4.1, "mean_static_permittivity": 12.0, "mean_polar_phonon_meV": 74, "mean_phonon_meV": 50, "rms_displacement_along_one_axis_pm": {"O": {"0 K": 5.2, "300 K": 7.1}, "Ge": {"0 K": 3.3, "300 K": 5.5}, "Sn": {"0 K": 2.9, "300 K": 5.3}}, "volume_change_in_a_learned_potential_percent": {"0 K": 0.71, "300 K": 0.92}, "axes_change_at_300_K_in_a_learned_potential_percent": {"a": 0.22, "b": 0.32, "c": 0.38}}, "structure": {"cell": {"a": 6.239, "b": 6.609, "c": 6.627}, "sites": [["Sn", "2a", 0, 0, 0], ["Sn", "4f", 0.2494, 0.5, 0], ["Ge", "2b", 0, 0.5, 0.5], ["O", "4g", 0, 0.3028, 0], ["O", "4h", 0, 0.2028, 0.5], ["O", "8m", 0.2675, 0, 0.1874]], "relaxed_in": "r²SCAN", "starting_structure": "an ordered model of a disordered alloy, made by putting other elements into a structure from the Materials Project or the Crystallography Open Database and relaxing it with the learned potential PET-OMat"}, "ground_state": {"method": "r²SCAN", "program": "our DFT code", "energy_above_hull_meV_per_atom": 35, "band_gap_eV": 1.77, "band_gap_with_spin_orbit_eV": 1.78, "magnetic_order": "none"}, "notes_on_the_results": {"notes": ["A second learned potential, PET-MAD, gives its own expansion, likewise of a structure that it relaxed, which moves the gap by −76 meV at 0 K and −97 meV at 300 K, with a slope of −0.145 meV/K.", "Halving that mesh moves the shifts at 0 and 300 K by 27 and 27 meV, and the slope by 0.00 meV/K.", "In VASP's runs for the vibrations, the gap between the wave vectors of the ground state's edges is 1.77 eV before any shift."]}, "run_times": {"this_property": ["Our DFT code, r²SCAN single point, 8 runs (12 atoms): from 4 s (108 k-points) to 12 s (256 k-points) on 4 vCPUs (AMD EPYC), summing to 70 s.", "Our DFT code, r²SCAN DFPT permittivity and Born charges with their ground state (12 atoms, 108 k-points, 108-point k-mesh for the density and further k-points of its own for the field's response): 31 s on 16 vCPUs (AMD EPYC).", "The learned potential PET-OMAD, relaxation, and quasi-harmonic phonons in supercells (12-atom unit cell): 1.7 min on 4 vCPUs (Intel Xeon).", "Our DFT code, r²SCAN single point with band energies, 7 runs (12 atoms, 4×4×4 k-mesh, bands at 55 k-points): 6 to 10 s each on 4 vCPUs (AMD EPYC), summing to 56 s.", "The learned potential PET-MAD, relaxation, and quasi-harmonic phonons in supercells (12-atom unit cell): 1.9 min on 4 vCPUs (Intel Xeon)."]}}